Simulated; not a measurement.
{"formula": "CaAgSn3", "space_group": "Cmmm", "property": "Mössbauer parameters", "of": {"nucleus": "119Sn"}, "method": {"name": "r²SCAN", "program": "dft", "known_error": "In our tests its isomer shifts missed 27 measured ones by 0.12 mm/s on average, and its splittings were typically a quarter off, and too large for tin(II)."}, "notes": ["The parameters are for atoms at rest. Velocities are for the γ ray of 23.87 keV. The splitting has the sign of eQVzz, for the excited level's tabulated quadrupole moment Q of −132 mb (Stone, IAEA, INDC(NDS)-0833, 2021). A site's number counts its element's sites in the structure's order.", "The isomer shift is against CaSnO₃ or SnO₂, from the density at the nucleus by a straight line that is fitted to the measured shifts of 27 sites. How well it ranks similar crystals hasn't been tested.", "Spin–orbit coupling is left out, which can move the gradients at and beside Sn. In our tests it moved some heavy elements' by next to nothing, and Bi's in Bi₂Se₃ by over half.", "The remaining notes are on the crystal's structure and ground state.", "r²SCAN puts grey tin, the reference for Sn, about 0.1 eV per atom too far below white tin, the metal (against the real difference in Mehl et al., arXiv:2010.07168). So a metal's formation energy can be about 0.1 eV too high for each Sn atom, as our fit to measured intermetallics also finds, with a wide scatter. That changes its energy above the hull only where elemental Sn is a competing phase."], "structure": {"cell": {"a": 4.631, "b": 25.432, "c": 4.612}, "sites": [["Ca", "4i", 0, 0.1695, 0], ["Ag", "4j", 0, 0.3839, 0.5], ["Sn", "4i", 0, 0.4439, 0], ["Sn", "4j", 0, 0.0565, 0.5], ["Sn", "4j", 0, 0.2807, 0.5]], "relaxed_in": "r²SCAN", "starting_structure": "a calculated one from the Alexandria database"}, "values": {"sites": {"Sn1": {"isomer_shift_mm_per_s": 2.24, "quadrupole_splitting_mm_per_s": 0.61, "Vzz_1e21_V_per_m2": -6.65, "asymmetry": 0.8, "Vzz_axis": "along b (towards a neighbouring Sn)"}, "Sn2": {"isomer_shift_mm_per_s": 2.22, "quadrupole_splitting_mm_per_s": -0.52, "Vzz_1e21_V_per_m2": 5.7, "asymmetry": 0.78, "Vzz_axis": "along c"}, "Sn3": {"isomer_shift_mm_per_s": 1.9, "quadrupole_splitting_mm_per_s": -0.93, "Vzz_1e21_V_per_m2": 11.1, "asymmetry": 0.24, "Vzz_axis": "along a"}}, "mean_isomer_shift_mm_per_s": 2.12}, "ground_state": {"method": "r²SCAN", "program": "dft", "energy_above_hull_meV_per_atom": 101, "magnetic_order": "none"}, "notes_on_the_results": {"notes": ["At Sn3, a coarser mesh of k-points changes the quadrupole splitting by 0.05 mm/s.", "By Löwdin's projections, Sn1's valence shell holds 1.53 s and 2.73 p electrons, of which the p orbital along the axis of Vzz holds 0.96 electrons, and the two across it 0.89 each on average; Sn2's valence shell holds 1.52 s and 2.74 p electrons, of which the p orbital along the axis of Vzz holds 0.87 electrons, and the two across it 0.93 each on average; Sn3's valence shell holds 1.41 s and 3.13 p electrons, of which the p orbital along the axis of Vzz holds 0.87 electrons, and the two across it 1.13 each on average. These counts move charge from anions to cations, so they compare only between sites with like neighbours, and to about 0.03 electron. In our tests such counts followed large changes of a gradient, but not always those of about 10%. In a few test crystals an s electron was worth about +3.6 mm/s of shift, and a p electron −0.4."]}, "run_times": {"this_property": ["r²SCAN single point with electric field gradients, 2 runs (10 atoms): 23 s (704 k-points) and 25 s (1,440 k-points) on 16 vCPUs (Intel Xeon).", "r²SCAN single point (10 atoms, 432 k-points): 14 s on 16 vCPUs (Intel Xeon).", "Together these used 17 vCPU-minutes."]}}